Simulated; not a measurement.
{"what": "the N 1s and O 1s XPS lines at a defect", "defect": "a dangling bond on N, backed by three Ga", "passivant": "H", "place": "1.1 Å into the Al₀.₂₅Ga₀.₇₅N from interface 2, the N face, (000-1), of Al₀.₂₅Ga₀.₇₅N under SiO₂", "stack": "SiO₂ on the polar faces of Al₀.₂₅Ga₀.₇₅N", "model": "The clean cell has 266 atoms and is 11.5 × 11.5 Å in the plane. It repeats 12 Å of Al₀.₂₅Ga₀.₇₅N and 13 Å of amorphous SiO₂, with no vacuum. In the plane the Al₀.₂₅Ga₀.₇₅N has r²SCAN's lattice constant of GaN (a = 3.184 Å). About a quarter of each plane's cations are Al, at random, but its band edges are an ordered alloy's. The film is one small, fully bonded network of about 2.3 g/cm³, which stands in for the glass. Interface 1 has nine Ga–O and three Al–O bonds to the film. Interface 2 has seven N–Si and four N–Ga bonds to the film, with four Ga atoms in the film beside it. Both faces' bonding was chosen by counting electrons, to fill every bond and to offset the crystal's polarisation. The cell has one threefold Al atom and three threefold O atoms. The cell began with the bonds of a model of SiO₂ on the polar faces of GaN. That is one of 48 networks that were annealed by switching bonds under a model of springs, with six H atoms on chosen sorts of site. The learned potential PET-MAD relaxed the lowest, and r²SCAN chose among eight for a low energy, a clean gap, a small field in the channel and a usual density. The cell was aged until 47 anneals and pushes with PET-MAD proposed nothing that r²SCAN put 0.01 eV lower. r²SCAN then relaxed its atoms and its period. A real interface has many local structures, and this is only one.", "method": "XPS binding energies by ΔSCF in VASP 6.6.1, with plane waves to 420 eV and PAW potentials, in the screened hybrid HSE06, the meta-GGA r²SCAN and the GGA PBEsol, each self-consistent. A binding energy is the total energy with one core electron taken from one atom, less the ground state's, with the atoms held. The valence electrons relax about the hole. The hole is spherical and has no spin, and the other core electrons are frozen, so there are no multiplets, spin–orbit splittings, satellites or widths. The structures were relaxed beforehand in our DFT code's HSE06. The runs have the one k-point (¼, ¼, ¼). The electron leaves the cell, and the hole's periodic images are removed by this study's own solution of Komsa and Pasquarello's model, with the layers' calculated optical permittivities. That leaves a lone hole at its nearest interface, with the thick layer on each side going on for ever, and with any layer of under 8.5 Å between them as it is. No layer has free carriers. The defect has the lowest form that a search found near its site, from starts that were built by rule or proposed by learned potentials. It's named as it was built, and its bonds show what it became. Only a few of the added and near atoms have a hole. Most near ones were picked for a bond to an added atom or for the largest change of their potential in our DFT code, so they aren't typical. Each charge has the spin that a search for lower electronic states found in our DFT code, and keeps it with the hole. Of the charges that stayed at the defect, those given are up to three that HSE06 has lowest as the Fermi level crosses the gap of Al₀.₂₅Ga₀.₇₅N, with the one at its top, and the neutral one of a bare O vacancy. None under −4 was tried, and those over +4 only for some impurities and added protons. The defect's own images are removed by that model too, with static permittivities, and its cell is lined up with the clean stack at the far atoms. The PAW files are Al_GW, Ga_d, H, N, O and Si_GW. VASP's warning from BRMIX comes once, as a charged cell's run starts from neutral atoms' densities, and is harmless there. Where mixing didn't settle, a run went on by direct minimisation, and any error from FEXCP is that first try's.", "known_errors": "Against measurements, this study's HSE06 values (r²SCAN's at metals) were off on average by 0.32 eV (28.4%) in 55 shifts of atoms at interfaces or defects (with the right sign in 50 of the 51 of 0.3 eV or more), 0.33 eV (12.1%) in 16 shifts between layers (with the right sign in 16 of the 16 of 0.3 eV or more) and 0.42 eV (42% of a typical shift of 1 eV) in 38 lines counted from another element's or from a metal's Fermi level. Our marks are 25% with nine right signs in ten for each of the first two groups, and 0.5 eV for the third. By those, the first misses. Without GeO₂'s values, whose miss led us to change Ge's PAW file, the first group was 0.29 eV (26.6%) off, and the first misses. 49 more measured values have no calculated one. A measured peak's assignment to a bonding is itself often inferred, and some were measured on another shell, as Ga's and Ge's 3d. Of the shifts in the first two groups, O's 12 were 0.50 eV (32.1%) off. As a test of the frozen core, HSE06's shifts between gas molecules were set against all-electron ΔSCF in PySCF: N 1s was, on average over 5 shifts, 0.07 eV (2%) off; O 1s was, on average over 15 shifts, 0.02 eV (1%) off. In r²SCAN, a cell of twice the area moved six shifts in three clean stacks by up to 0.04 eV (4% of a shift of 1 eV), and a 4 × 4 mesh of k-points by up to 0.01. A shift between two layers includes this model's interface dipole. Its error can only be judged from the band offsets, which have the functional's own error too. In our DFT code's HSE06 its barrier for holes from Al₀.₂₅Ga₀.₇₅N into amorphous SiO₂, at its (0001) face, is 2.27 eV (70%) under one laboratory's measurement. Over this study's defects the size checks average 0.02, 0.03 and 0.07 eV at charges 0, ±1 and ±2 (about 9, 3 and 6% of the initial-state changes), though far-reaching forms have none. At ±3 and ±4, where few have one, the correction for the defect's images averages 0.4 eV (25%). No higher charge has one, so those are the least sure. ", "notes": ["With the defect in charge +1, some of its carriers may lie in one of the stack's own traps, and not on the defect.", "An unpaired electron splits the lines of the atoms that it lies on, and the values are of the mean.", "No value is given where the hole pulls an empty level under the filled ones, and draws electrons into it, which sudden photoemission need not do. That is so in r²SCAN and PBEsol for N4 in charge +1 and O171 in charge +1.", "No value is given where it wasn't run, as r²SCAN's hole had drawn electrons into an empty level. That is so in HSE06 for O171 in charge +1."], "conventions": "A shift is positive where the binding energy is higher, and counts from a layer's mean line in the clean stack: N 1s from that of the Al₀.₂₅Ga₀.₇₅N and O 1s from that of the amorphous SiO₂. A mean line is that of the layer's regular inner atoms, with their mean initial state and the mean screening of up to three of them. A shift's initial-state part is that of the core's Kohn–Sham level in the ground state, and its final-state part is the rest, which comes from how the hole is screened. Each binding energy is calculated as a difference from the same line in a gas, and put on an absolute scale by the measured N 1s at 405.56 eV in NH₃ (as given in Huang, J. Chem. Theory Comput., 20, 7990, 2024) and O 1s at 539.9 eV in H₂O (as given in Huang, J. Chem. Theory Comput., 20, 7990, 2024). A shift uses no measured value. The valence edge of Al₀.₂₅Ga₀.₇₅N is its bulk's, at the layer's middle in the clean stack, in each functional's own bands, and a crystal's includes spin–orbit coupling. Its distance from this cell's last filled level is our DFT code's, with r²SCAN's for PBEsol. A measurement from the Fermi level is higher by that level's height over the edge. An IAO charge is an atom's charge in our DFT code's intrinsic atomic orbitals, in HSE06, without the hole. Atoms keep their numbers in the clean stack. A depth counts from the plane that divides two layers, which an interface's own atoms can lie on either side of. Interface 1 is the metal face, (0001), of Al₀.₂₅Ga₀.₇₅N under SiO₂. Interface 2 is the N face, (000-1), of Al₀.₂₅Ga₀.₇₅N under SiO₂. Added atoms follow the last. A change is an atom's binding energy with the defect, less its own in the clean stack. Places in Å count from the defect's centre, with z across the layers.", "mean_lines_of_the_clean_stack": [{"line": "N 1s", "layer": "Al₀.₂₅Ga₀.₇₅N", "inner_atoms": 45, "of_which_a_hole_counts_in_the_mean": 1, "shift_eV": "the zero", "N 1s binding energy from the valence edge of Al₀.₂₅Ga₀.₇₅N, eV": {"HSE06": 394.99, "r²SCAN": 395.46, "PBEsol": 395.95}, "standard_deviation_of_their_initial_state_shifts_in_PBEsol_eV": 0.16, "slope_of_the_layer's_initial_state_shifts_along_z_in_PBEsol_eV_per_nm": -0.15, "part of the line that is screening by the other layers, in the continuum model, eV": 0.05}, {"line": "O 1s", "layer": "amorphous SiO₂", "inner_atoms": 37, "of_which_a_hole_counts_in_the_mean": 3, "shift_eV": "the zero", "O 1s binding energy from the valence edge of Al₀.₂₅Ga₀.₇₅N, eV": {"HSE06": 529.44, "r²SCAN": 530.07, "PBEsol": 530.38}, "standard_deviation_of_their_initial_state_shifts_in_PBEsol_eV": 0.17, "slope_of_the_layer's_initial_state_shifts_along_z_in_PBEsol_eV_per_nm": 0.0, "part of the line that is screening by the other layers, in the continuum model, eV": -0.11}], "the_same_atoms_in_the_clean_stack": [{"atom": "N4", "place": "1.0 Å into the Al₀.₂₅Ga₀.₇₅N from interface 2", "bonds_angstrom": {"H176": 1.017, "Ga18": 1.916, "Ga20": 1.917, "Ga17": 1.921}, "iao_charge": -0.83, "N 1s shift, eV": {"HSE06": 0.68, "r²SCAN": 0.7}, "parts_of_PBEsol's_shift_eV": {"initial_state": 0.08, "final_state": 0.55}}, {"atom": "O171", "place": "1.6 Å into the amorphous SiO₂ from interface 2", "bonds_angstrom": {"Si186": 1.623, "Ga169": 1.9}, "bond_angles_degrees": [140], "iao_charge": -0.89, "O 1s shift, eV": {"HSE06": -1.29, "r²SCAN": -1.3, "PBEsol": -1.19}, "parts_of_PBEsol's_shift_eV": {"initial_state": -0.3, "final_state": -0.89}}], "with_the_defect": [{"charge": "+1", "net_spin_moment_mu_B": 1, "hirshfeld_spins_in_dft's_HSE06": {"O158": 0.12, "O170": 0.1}, "place": "0.4 Å into the Al₀.₂₅Ga₀.₇₅N from interface 2", "new_bonds_angstrom": {"Ga169–O251": 2.02}, "broken_bonds_angstrom": {"Ga169–O171": 2.58}, "atoms_with_a_hole": [{"atom": "N4", "which": "0.5 Å from the defect's centre", "place": "0.9 Å into the Al₀.₂₅Ga₀.₇₅N from interface 2", "bonds_angstrom": {"H176": 1.016, "Ga20": 1.924, "Ga18": 1.927, "Ga17": 1.931}, "iao_charge": -0.82}, {"atom": "O171", "which": "2.6 Å from the defect's centre", "place": "1.8 Å into the amorphous SiO₂ from interface 2", "bonds_angstrom": {"Si186": 1.656}, "iao_charge": -0.55}], "near_atoms_angstrom": {"H176": [0.03, 0.03], "N4": [-0.03, -0.03], "Ga20": [1.74, 0.48], "Ga17": [-0.44, -1.87, 0.92], "Ga18": [-1.38, 1.24, 1.05], "O213": [-0.97, -1.57, -1.63], "O171": [1.21, -0.16, -2.24], "O170": [1.9, -1.95], "Si186": [-0.03, -2.87], "N8": [2.11, 2.25, 0.41], "N5": [-0.85, 2.99, 0.35], "N7": [3.05, -0.79], "H173": [3.07, -0.83, -0.57], "Si209": [-0.79, 2.88, -1.43], "Ga169": [2.11, 2.15, -1.52], "N32": [-1.86, 2.88], "N35": [1.74, 0.5, 2.98], "N33": [-1.36, 1.28, 2.97], "Ga49": [-0.04, -0.06, 3.56]}}], "median minutes for one hole on 32 CPUs, with each functional starting from the last one's orbitals": {"PBEsol": 6.0, "r²SCAN": 5.6, "HSE06": 44.2}, "run_times": ["single points of the ground state in VASP, in PBEsol, then r²SCAN, then HSE06, 2 runs (266 atoms): 3,289 to 7,734 s each on 32 vCPUs (AMD EPYC).", "single points with a core hole in VASP, in PBEsol, then r²SCAN, then HSE06, 7 runs (266 atoms): 2,677 to 14,253 s each on 32 vCPUs (AMD EPYC, Intel Xeon).", "single points with a core hole in VASP, in PBEsol, then r²SCAN (266 atoms): 1,530 s on 32 vCPUs (AMD EPYC)."]}